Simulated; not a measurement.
{"series": "Ions by the loss of Cl from InHₙCl, in the gas", "what_changes": "the number of H ligands, n", "about": "These values are gathered from the members' own records, and the series may have further members that aren't given here. A pair of members is compared in the methods that have both. The methods disagree on it if two put it in opposite orders, each by more than any stated margin, and it's otherwise too close to tell if one is within that margin. Signs are counted likewise. A percentage is null where the mean size is within the margin. Agreement between methods doesn't show that they're right.", "quantities": [{"quantity": "the threshold at 0 K of dissociative attachment, with the electron on what is lost, in eV", "methods_and_checks": ["A threshold is the least energy that an electron has to bring for the parts at rest, with no barrier or resonance calculated, and a negative one means that the step gives out energy. Single points in PySCF, in a triple-zeta basis with diffuse functions (quadruple zeta for CCSD(T)), on ωB97X-D3(BJ) structures, with a shared spin–orbit shift and, unless the value is vertical, zero-point energy. A member may never have been made. Each ion has the lowest form that any start reached. Other isomers weren't searched for, and may lie lower. Thresholds of attachment aren't checked against measurements."], "members": [{"member": "e⁻ + InHCl → InH + Cl⁻", "ωB97M-V": -0.87, "PBE0-D3(BJ)": -0.74, "r²SCAN-D4": -0.64, "B2GP-PLYP-D3(BJ)": -0.85, "CCSD(T)": -0.91}, {"member": "e⁻ + InH2Cl → InH2 + Cl⁻", "ωB97M-V": 0.64, "PBE0-D3(BJ)": 0.63, "r²SCAN-D4": 0.6, "B2GP-PLYP-D3(BJ)": 0.66, "CCSD(T)": 0.67}], "agreement": {"margin": 0.05, "all methods": {"on_each_member's_sign": {"agree": 2, "disagree": 0}, "on_each_pair's_order": {"agree": 1, "disagree": 0}}, "PBE0-D3(BJ) against ωB97M-V": {"on_each_member's_sign": {"agree": 2, "disagree": 0}, "on_each_pair's_order": {"agree": 1, "disagree": 0}, "mean_difference": 0.06, "mean_absolute_difference_as_percent_of_the_mean_size": 9.3, "mean_absolute_difference_in_changes_between_members_as_percent_of_their_mean_size": 9.3}, "r²SCAN-D4 against ωB97M-V": {"on_each_member's_sign": {"agree": 2, "disagree": 0}, "on_each_pair's_order": {"agree": 1, "disagree": 0}, "mean_difference": 0.095, "mean_absolute_difference_as_percent_of_the_mean_size": 17.9, "mean_absolute_difference_in_changes_between_members_as_percent_of_their_mean_size": 17.9}, "B2GP-PLYP-D3(BJ) against ωB97M-V": {"on_each_member's_sign": {"agree": 2, "disagree": 0}, "on_each_pair's_order": {"agree": 1, "disagree": 0}, "mean_difference": 0.02, "mean_absolute_difference_as_percent_of_the_mean_size": 2.6, "mean_absolute_difference_in_changes_between_members_as_percent_of_their_mean_size": 0.0}, "CCSD(T) against ωB97M-V": {"on_each_member's_sign": {"agree": 2, "disagree": 0}, "on_each_pair's_order": {"agree": 1, "disagree": 0}, "mean_difference": -0.005, "mean_absolute_difference_as_percent_of_the_mean_size": 4.6, "mean_absolute_difference_in_changes_between_members_as_percent_of_their_mean_size": 4.6}}}, {"quantity": "the threshold at 0 K of dissociative ionisation, in eV", "methods_and_checks": ["A threshold is the least energy that an electron has to bring for the parts at rest, with no barrier or resonance calculated, and a negative one means that the step gives out energy. Single points in PySCF, in a triple-zeta basis with diffuse functions (quadruple zeta for CCSD(T)), on ωB97X-D3(BJ) structures, with a shared spin–orbit shift and, unless the value is vertical, zero-point energy. A member may never have been made. Each ion has the lowest form that any start reached. Other isomers weren't searched for, and may lie lower. The check that follows covers only the members that are marked as within it. On 16 measured thresholds of dissociative ionisation (of halomethanes, three hydrides and three carbonyls), ωB97M-V is off by a mean of 0.25 eV (2.1%), which passes the limit of 3% that was set beforehand, as do its trends."], "members": [{"member": "e⁻ + InHCl → InH⁺ + Cl + 2 e⁻", "ωB97M-V": 10.74, "PBE0-D3(BJ)": 10.7, "r²SCAN-D4": 10.81, "B2GP-PLYP-D3(BJ)": 10.6, "CCSD(T)": 10.65}, {"member": "e⁻ + InH2Cl → InH2⁺ + Cl + 2 e⁻", "ωB97M-V": 10.88, "PBE0-D3(BJ)": 10.85, "r²SCAN-D4": 10.96, "B2GP-PLYP-D3(BJ)": 10.82, "CCSD(T)": 10.87}], "agreement": {"margin": 0.05, "all methods": {"on_each_member's_sign": {"agree": 2, "disagree": 0}, "on_each_pair's_order": {"agree": 1, "disagree": 0}}, "PBE0-D3(BJ) against ωB97M-V": {"on_each_member's_sign": {"agree": 2, "disagree": 0}, "on_each_pair's_order": {"agree": 1, "disagree": 0}, "mean_difference": -0.035, "mean_absolute_difference_as_percent_of_the_mean_size": 0.3, "mean_absolute_difference_in_changes_between_members_as_percent_of_their_mean_size": 7.1}, "r²SCAN-D4 against ωB97M-V": {"on_each_member's_sign": {"agree": 2, "disagree": 0}, "on_each_pair's_order": {"agree": 1, "disagree": 0}, "mean_difference": 0.075, "mean_absolute_difference_as_percent_of_the_mean_size": 0.7, "mean_absolute_difference_in_changes_between_members_as_percent_of_their_mean_size": 7.1}, "B2GP-PLYP-D3(BJ) against ωB97M-V": {"on_each_member's_sign": {"agree": 2, "disagree": 0}, "on_each_pair's_order": {"agree": 1, "disagree": 0}, "mean_difference": -0.1, "mean_absolute_difference_as_percent_of_the_mean_size": 0.9, "mean_absolute_difference_in_changes_between_members_as_percent_of_their_mean_size": 57.1}, "CCSD(T) against ωB97M-V": {"on_each_member's_sign": {"agree": 2, "disagree": 0}, "on_each_pair's_order": {"agree": 1, "disagree": 0}, "mean_difference": -0.05, "mean_absolute_difference_as_percent_of_the_mean_size": 0.5, "mean_absolute_difference_in_changes_between_members_as_percent_of_their_mean_size": 57.1}}}, {"quantity": "the threshold at 0 K of dissociative attachment, with the electron on what remains, in eV", "methods_and_checks": ["A threshold is the least energy that an electron has to bring for the parts at rest, with no barrier or resonance calculated, and a negative one means that the step gives out energy. Single points in PySCF, in a triple-zeta basis with diffuse functions (quadruple zeta for CCSD(T)), on ωB97X-D3(BJ) structures, with a shared spin–orbit shift and, unless the value is vertical, zero-point energy. A member may never have been made. Each ion has the lowest form that any start reached. Other isomers weren't searched for, and may lie lower. Thresholds of attachment aren't checked against measurements."], "members": [{"member": "e⁻ + InHCl → InH⁻ + Cl", "ωB97M-V": 2.45, "PBE0-D3(BJ)": 2.4, "r²SCAN-D4": 2.48, "B2GP-PLYP-D3(BJ)": 2.41, "CCSD(T)": 2.32}, {"member": "e⁻ + InH2Cl → InH2⁻ + Cl", "ωB97M-V": 2.86, "PBE0-D3(BJ)": 2.83, "r²SCAN-D4": 2.86, "B2GP-PLYP-D3(BJ)": 2.85, "CCSD(T)": 2.78}], "agreement": {"margin": 0.05, "all methods": {"on_each_member's_sign": {"agree": 2, "disagree": 0}, "on_each_pair's_order": {"agree": 1, "disagree": 0}}, "PBE0-D3(BJ) against ωB97M-V": {"on_each_member's_sign": {"agree": 2, "disagree": 0}, "on_each_pair's_order": {"agree": 1, "disagree": 0}, "mean_difference": -0.04, "mean_absolute_difference_as_percent_of_the_mean_size": 1.5, "mean_absolute_difference_in_changes_between_members_as_percent_of_their_mean_size": 4.9}, "r²SCAN-D4 against ωB97M-V": {"on_each_member's_sign": {"agree": 2, "disagree": 0}, "on_each_pair's_order": {"agree": 1, "disagree": 0}, "mean_difference": 0.015, "mean_absolute_difference_as_percent_of_the_mean_size": 0.6, "mean_absolute_difference_in_changes_between_members_as_percent_of_their_mean_size": 7.3}, "B2GP-PLYP-D3(BJ) against ωB97M-V": {"on_each_member's_sign": {"agree": 2, "disagree": 0}, "on_each_pair's_order": {"agree": 1, "disagree": 0}, "mean_difference": -0.025, "mean_absolute_difference_as_percent_of_the_mean_size": 0.9, "mean_absolute_difference_in_changes_between_members_as_percent_of_their_mean_size": 7.3}, "CCSD(T) against ωB97M-V": {"on_each_member's_sign": {"agree": 2, "disagree": 0}, "on_each_pair's_order": {"agree": 1, "disagree": 0}, "mean_difference": -0.105, "mean_absolute_difference_as_percent_of_the_mean_size": 4.0, "mean_absolute_difference_in_changes_between_members_as_percent_of_their_mean_size": 12.2}}}]}